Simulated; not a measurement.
{"formula": "Hf4CuN2", "space_group": "Cmcm", "property": "Bader charges", "method": {"name": "r²SCAN, with Bader's analysis of the density", "program": "our DFT code", "known_error": "In our tests on over 100 crystals, our DFT code's and VASP's mean charges of an element differed by 0.01 e in the median, and by about 0.3 e at most, in perchlorates, where our DFT code's match a calculation with all the electrons."}, "notes": ["Sites are numbered by element in the order of the structure's list, and are given only where an element's atoms differ by 0.05 e or more.", "A Bader charge is not an oxidation state: in a salt it's usually smaller, and in an alloy it also counts how the atoms share the space.", "Our own script averages the atoms' charges, and gives any maximum of the density on a bond between two like atoms of a non-metal or metalloid to those atoms.", "Electrons between the atoms, as in an electride, count as an atom's unless the density has a maximum there.", "The values leave out spin–orbit coupling."], "values": {"mean_charges_e": {"Hf": 1.47, "Cu": -1.87, "N": -2.01}, "charges_of_unlike_sites_e": {"Hf1": 1.69, "Hf2": 1.13, "Hf3": 1.54}, "mean_basin_volumes_Å3": {"Hf": 14.3, "Cu": 20.7, "N": 12.3}}, "structure": {"cell": {"a": 3.277, "b": 10.913, "c": 11.453}, "sites": [["Hf", "4a", 0, 0, 0], ["Hf", "4c", 0, 0.4281, 0.25], ["Hf", "8f", 0, 0.2635, 0.6092], ["Cu", "4c", 0, 0.1156, 0.25], ["N", "8f", 0, 0.3669, 0.0609]], "relaxed_in": "r²SCAN", "starting_structure": "a calculated one from the Alexandria database"}, "ground_state": {"method": "r²SCAN", "program": "our DFT code", "energy_above_hull_meV_per_atom": 0, "magnetic_order": "none"}, "run_times": {"this_property": ["Our DFT code, r²SCAN single point with Bader charges (14 atoms, 450 k-points): 20 s on 16 vCPUs (AMD EPYC)."]}}